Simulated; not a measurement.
{"formula": "Fe2Co", "space_group": "Cmmm", "property": "Bader charges", "method": {"name": "r²SCAN, with Bader's analysis of the density", "program": "our DFT code", "known_error": "In our tests on over 100 crystals, our DFT code's and VASP's mean charges of an element differed by 0.01 e in the median, and by about 0.3 e at most, in perchlorates, where our DFT code's match a calculation with all the electrons."}, "notes": ["Sites are numbered by element in the order of the structure's list, and are given only where an element's atoms differ by 0.05 e or more.", "A Bader charge is not an oxidation state: in a salt it's usually smaller, and in an alloy it also counts how the atoms share the space.", "Our own script averages the atoms' charges, and gives any maximum of the density on a bond between two like atoms of a non-metal or metalloid to those atoms.", "Electrons between the atoms, as in an electride, count as an atom's unless the density has a maximum there.", "The remaining notes are on the crystal's structure and ground state.", "r²SCAN puts the magnetic metals Cr, Fe and Co too low in energy beside many of their compounds, so one that has been made can seem unstable, most of all where that element is among its competing phases.", "r²SCAN can give a metal moments that are too large, or that the real one lacks, and can choose the wrong order."], "caution": "The crystal's structure or ground state is in some doubt; see the notes after the results.", "structure": {"cell": {"a": 4.015, "b": 8.528, "c": 4.013}, "sites": [["Fe", "2a", 0, 0, 0], ["Fe", "2c", 0.5, 0, 0.5], ["Fe", "4i", 0, 0.3308, 0], ["Co", "4j", 0, 0.167, 0.5]], "relaxed_in": "r²SCAN", "starting_structure": "a calculated one from the Alexandria database"}, "values": {"mean_charges_e": {"Fe": 0.1, "Co": -0.19}, "charges_of_unlike_sites_e": {"Fe1": 0.14, "Fe2": 0.12, "Fe3": 0.06}, "mean_basin_volumes_Å3": {"Fe": 11.3, "Co": 11.8}}, "ground_state": {"method": "r²SCAN", "program": "our DFT code", "energy_above_hull_meV_per_atom": 39, "magnetic_order": "ferromagnetic"}, "notes_on_the_results": {"notes": ["The remaining notes are on the crystal's structure and ground state.", "Another structure of this formula, one from Alexandria in space group Cmmm too but with its atoms arranged differently, lies 37 meV per atom below the crystal."]}, "run_times": {"this_property": ["Our DFT code, r²SCAN single point with Bader charges (6 atoms, 1,152 k-points, spin-polarised): 91 s on 4 vCPUs (AMD EPYC)."]}}